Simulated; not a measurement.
{"formula": "Sr2Cu2ZnO2Se2", "space_group": "I4/mmm", "property": "Seebeck coefficient against doping and temperature", "of": {"carriers": "holes"}, "method": {"name": "Boltzmann equation at a constant relaxation time, on HSE06's bands with spin–orbit coupling, as our own script fitted them to its levels and r²SCAN's", "program": "The DFT code and BoltzTraP2 26.3.1", "known_error": "In our only tests with gaps over 1 eV in r²SCAN, on three oxides and TiCoSb, whose gaps reach 2.2 eV, it fell short of all 14 measured coefficients, typically by a third. Our checks add no k-points between the lines that a note describes, so a value can occasionally be off by several times what they show, above all where many bands cross near an edge, as in a supercell."}, "notes": ["Each mass is that of one parabolic band with as many holes and the same conductivity or Seebeck coefficient.", "While one sign of carrier conducts, the coefficient depends on how the relaxation time changes with energy, and not on its length. The second set of values has scattering in proportion to the density of states, which in doped crystals missed measurements by more, nearly always falling short, and sometimes had the wrong sign.", "Doping only moves the Fermi level in the static crystal's bands, which is crude at 10²¹ per cm³. Phonon drag and polarons are left out, and whether the crystal can be so doped or so heated isn't calculated.", "The remaining notes are on the crystal's structure and ground state.", "r²SCAN binds monovalent Cu in oxides too weakly against divalent Cu and the metal, by about 0.1 eV for each Cu atom in our test against measurement. So it makes Cu₂O unstable against CuO and Cu, though the real one is stable.", "r²SCAN puts Cu's and Ag's filled d levels too high, so such a compound's gap is typically 0.6 to 1.1 eV too narrow, and can close."], "caution": "Some of these results are doubtful; see the notes after them.", "values": {"net_doping_per_cm3": [1e+18, 1e+19, 1e+20, 1e+21], "seebeck_coefficient_microvolt_per_K": {"300 K": [532, 337, 162, 62], "600 K": [648, 450, 261, 107], "900 K": [710, 512, 318, 142]}, "seebeck_coefficient_with_scattering_by_density_of_states_microvolt_per_K": {"300 K": [461, 267, 103, 41], "600 K": [573, 376, 191, 71], "900 K": [641, 443, 252, 99]}, "seebeck_coefficient_by_axis_microvolt_per_K": {"a": {"300 K": [533, 338, 162, 62], "600 K": [648, 450, 261, 107], "900 K": [710, 512, 317, 142]}, "c": {"300 K": [461, 266, null, null], "600 K": [null, null, null, null], "900 K": [null, null, null, 210]}}, "conductivity_over_relaxation_time_1e18_per_ohm_m_s": {"300 K": [0.03, 0.3, 2.7, 22], "600 K": [0.025, 0.25, 2.4, 21], "900 K": [0.023, 0.23, 2.2, 21]}, "conductivity_over_relaxation_time_by_axis_1e18_per_ohm_m_s": {"a": {"300 K": [0.045, 0.44, 4.0, 33], "600 K": [0.037, 0.37, 3.6, 32], "900 K": [0.034, 0.34, 3.3, 31]}, "c": {"300 K": [0.0012, 0.011, null, null], "600 K": [null, null, null, null], "900 K": [null, null, null, 0.67]}}, "undoped_seebeck_coefficient_microvolt_per_K": {"900 K": -730}, "undoped_seebeck_coefficient_with_scattering_by_density_of_states_microvolt_per_K": {"900 K": -1038}, "undoped_seebeck_coefficient_by_axis_microvolt_per_K": {"a": {"900 K": -556}, "c": {"900 K": -1101}}, "undoped_conductivity_over_relaxation_time_1e18_per_ohm_m_s": {"900 K": 5.4e-05}, "undoped_conductivity_over_relaxation_time_by_axis_1e18_per_ohm_m_s": {"a": {"900 K": 5.5e-05}, "c": {"900 K": 5.2e-05}}, "undoped_carriers_of_each_sign_per_cm3": {"900 K": 360000000000000.0}, "fermi_level_below_the_valence_band_top_eV": {"300 K": [-0.09, -0.03, 0.04, 0.2], "600 K": [-0.25, -0.13, -0.01, 0.19], "900 K": [-0.44, -0.26, -0.07, 0.16]}, "conductivity_mass_in_electron_masses": {"300 K": [0.93, 0.95, 1.1, 1.3], "600 K": [1.1, 1.1, 1.2, 1.3], "900 K": [1.2, 1.2, 1.3, 1.4]}, "seebeck_mass_in_electron_masses": {"300 K": [1.4, 1.4, 1.5, 2.1], "600 K": [1.7, 1.7, 1.7, 2.0], "900 K": [1.8, 1.8, 1.8, 1.9]}, "highest_power_factor_over_relaxation_time_1e10_W_per_m_K2_s": {"300 K": 8.8, "600 K": 25, "900 K": 42}, "doping_at_that_power_factor_per_cm3": {"300 K": 7e+20, "600 K": 7e+20, "900 K": 9e+20}, "seebeck_coefficient_at_that_power_factor_microvolt_per_K": {"300 K": 73, "600 K": 128, "900 K": 148}, "with_a_coefficient_of_at_least_100_microvolt_per_K": {"highest_power_factor_over_relaxation_time_1e10_W_per_m_K2_s": {"300 K": 7.8}, "doping_at_that_power_factor_per_cm3": {"300 K": 3e+20}, "seebeck_coefficient_at_that_power_factor_microvolt_per_K": {"300 K": 101}}, "gap_of_these_bands_eV": 1.86}, "structure": {"cell": {"a": 4.051, "c": 18.444}, "sites": [["Sr", "4e", 0, 0, 0.4121], ["Cu", "4d", 0, 0.5, 0.25], ["Zn", "2a", 0, 0, 0], ["O", "4c", 0, 0.5, 0], ["Se", "4e", 0, 0, 0.1699]], "relaxed_in": "r²SCAN", "starting_structure": "a calculated one from the Alexandria database"}, "ground_state": {"method": "r²SCAN", "program": "dft", "energy_above_hull_meV_per_atom": 20, "magnetic_order": "none"}, "notes_on_the_results": {"notes": ["The bands are r²SCAN's, corrected by a fit to HSE06's own levels at 37 k-points. Near the edges the fit misses a point that is left out of it by about 2 meV, on average.", "The bands have a gap of 1.86 eV, against a gap of 1.10 eV in r²SCAN with spin–orbit coupling.", "Within 0.3 eV of their top, the valence bands have maxima at Γ (one valley) and at Γ (one valley, 0.13 eV lower).", "The sums count the calculated bands' states within 1.2 eV of the band edges, with BoltzTraP2's limit on the Fermi function's argument (fd._FD_XMAX) set to 60. For the second set, our script finds the mean squared velocity at each energy in bins of 0.005 meV, on up to eight randomly shifted k-meshes.", "BoltzTraP2 interpolated the bands from 244 k-points that symmetry leaves distinct, and misses further points near the edges by about 1 meV. The crystal's lattice planes lie up to 9.2 Å apart, so each k-point near a band edge was put on a line of 12 across the zone, at right angles to those planes. As a check, the sums were repeated with lines of half as many, and with a Fourier series that is smoother from one line to the next, each time with other random shifts. That changes the given tables of Seebeck coefficients and conductivities by 3% or less, with a coefficient's size taken as at least 86 μV/K and at most 500. The values along an axis are null wherever it conducts under 2% as well as the best, since the fit's errors of a few meV can exceed the bands' own dispersion along it.", "The undoped values hang on the gap, and the coefficient above all on the assumption that electrons and holes have the same relaxation time. At 900 K they hold only for a perfect crystal, since a real one's defects can outnumber so few carriers. At 300 and 600 K so few carriers cross the gap that they aren't given.", "The values without an axis are for grains of all orientations side by side. It can conduct under 5% as well along c as it does at best, so the coefficient there is of little use.", "The highest power factor is sought among the dopings of 10¹⁷ to 10²¹ per cm³ that give the coefficient the carriers' own sign, and leave the Fermi level within 0.5 eV of the gap. At 300 K its coefficient is under 100 μV/K in size, so the carriers' own conduction of heat would leave a poor thermoelectric."]}, "run_times": {"this_property": ["r²SCAN+SOC single point with band energies, 3 runs (9 atoms, 64 k-points): from 7 s (bands at 40 k-points) to 20 s (bands at 68 k-points) on 16 vCPUs, summing to 38 s.", "r²SCAN+SOC single point with band energies, 3 runs (9 atoms, 64 k-points): from 20 s (bands at 3 k-points) to 28 s (bands at 15 k-points) on 4 vCPUs (Intel Xeon), summing to 70 s.", "Gaussian-process model of a hybrid's correction to the bands, 3 runs: 1 to 2 s each on 4 vCPUs (AMD EPYC), summing to 4 s.", "HSE06+SOC single point with band energies, 2 runs (9 atoms, 25 k-points, light settings): 23 s (bands at 13 k-points) and 44 s (bands at 18 k-points) on 16 vCPUs.", "r²SCAN+SOC single point with band energies, 2 runs (9 atoms, 64 k-points): 31 s (bands at 68 k-points) and 35 s (bands at 67 k-points) on 16 vCPUs (Intel Xeon).", "BoltzTraP2, band interpolation and Boltzmann transport, 3 runs (9 atoms, 5 bands): from 10 s (244 irreducible k-points) to 15 s (186 irreducible k-points) on 4 vCPUs (AMD EPYC), summing to 40 s.", "BoltzTraP2, band interpolation and search for valleys (9 atoms, 5 bands, 115 irreducible k-points): 7 s on 4 vCPUs (AMD EPYC).", "Together these used 54 vCPU-minutes."]}}